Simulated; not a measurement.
{"formula": "C11H15N5S", "space_group": "P-1", "property": "electric field gradients and quadrupole couplings", "method": {"name": "r²SCAN+rVV10", "program": "dft", "known_error": "In our tests on 74 crystals, 83 quadrupole couplings of various elements lay typically 10% from the measured ones, and within 25% four times in five, though small ones can be far off."}, "notes": ["The gradients are for atoms at rest. Vzz is the tensor's principal value of largest size. A coupling is the size of eQVzz/h, for the isotope's tabulated quadrupole moment Q (Stone, IAEA, INDC(NDS)-0833, 2021). A site's number counts its element's sites in the structure's order.", "Our tests had no ²H, and no ¹⁴N in a molecule. Where water or a CH₃, NH₃ or NH₄ group turns, a measured coupling is an average, and can be far smaller.", "The remaining notes are on the crystal's structure and ground state.", "In a crystal of molecules, the gap in r²SCAN+rVV10 was typically 35 to 45% narrower than by G₀W₀ in our tests."], "structure": {"cell": {"a": 7.46, "b": 9.557, "c": 9.649, "alpha": 115.25, "beta": 104.8, "gamma": 96.27}, "sites": [["C", "2i", 0.0036, 0.0922, 0.3772], ["C", "2i", 0.0185, 0.0399, 0.7914], ["C", "2i", 0.0903, 0.5016, 0.8336], ["C", "2i", 0.1234, 0.7444, 0.2243], ["C", "2i", 0.2482, 0.3857, 0.4639], ["C", "2i", 0.3491, 0.3265, 0.3431], ["C", "2i", 0.4341, 0.3405, 0.1357], ["C", "2i", 0.4436, 0.2065, 0.3348], ["C", "2i", 0.4446, 0.7792, 0.25], ["C", "2i", 0.4678, 0.8488, 0.7812], ["C", "2i", 0.4713, 0.7802, 0.8827], ["H", "2i", 0.075, 0.6221, 0.8635], ["H", "2i", 0.1143, 0.9395, 0.5852], ["H", "2i", 0.1008, 0.9865, 0.1706], ["H", "2i", 0.1529, 0.244, 0.7891], ["H", "2i", 0.1506, 0.0496, 0.8803], ["H", "2i", 0.1372, 0.1076, 0.468], ["H", "2i", 0.1473, 0.4609, 0.7333], ["H", "2i", 0.1917, 0.5042, 0.9393], ["H", "2i", 0.2111, 0.5512, 0.2356], ["H", "2i", 0.2481, 0.5107, 0.5004], ["H", "2i", 0.3157, 0.3732, 0.571], ["H", "2i", 0.3963, 0.9438, 0.7913], ["H", "2i", 0.4003, 0.8171, 0.9727], ["H", "2i", 0.4312, 0.3987, 0.0603], ["H", "2i", 0.4447, 0.1565, 0.4168], ["N", "2i", 0.0289, 0.1939, 0.7947], ["N", "2i", 0.0966, 0.5979, 0.2102], ["N", "2i", 0.2938, 0.8333, 0.2528], ["N", "2i", 0.3446, 0.3924, 0.2447], ["N", "2i", 0.4078, 0.2532, 0.7503], ["S", "2i", 0.0049, 0.7161, 0.616]], "relaxed_in": "r²SCAN+rVV10", "starting_structure": "a measured one from the Crystallography Open Database"}, "values": {"sites": {"C1": {"Vzz_1e21_V_per_m2": 2.28, "asymmetry": 0.36}, "C2": {"Vzz_1e21_V_per_m2": 3.06, "asymmetry": 0.49}, "C3": {"Vzz_1e21_V_per_m2": 3.18, "asymmetry": 0.11}, "C4": {"Vzz_1e21_V_per_m2": 2.04, "asymmetry": 0.09}, "C5": {"Vzz_1e21_V_per_m2": 2.53, "asymmetry": 0.52}, "C6": {"Vzz_1e21_V_per_m2": 2.92, "asymmetry": 0.55}, "C7": {"Vzz_1e21_V_per_m2": 3.15, "asymmetry": 0.62}, "C8": {"Vzz_1e21_V_per_m2": 2.84, "asymmetry": 0.09}, "C9": {"Vzz_1e21_V_per_m2": -3.13, "asymmetry": 0.12}, "C10": {"Vzz_1e21_V_per_m2": 3.76, "asymmetry": 0.13}, "C11": {"Vzz_1e21_V_per_m2": 2.83, "asymmetry": 0.11}, "H1": {"Vzz_1e21_V_per_m2": 2.75, "asymmetry": 0.08, "isotope": "2H", "quadrupole_coupling_size_MHz": 0.19, "highest_NQR_line_MHz": 0.146}, "H2": {"Vzz_1e21_V_per_m2": 2.72, "asymmetry": 0.03, "isotope": "2H", "quadrupole_coupling_size_MHz": 0.188, "highest_NQR_line_MHz": 0.142}, "H3": {"Vzz_1e21_V_per_m2": 2.72, "asymmetry": 0.06, "isotope": "2H", "quadrupole_coupling_size_MHz": 0.188, "highest_NQR_line_MHz": 0.144}, "H4": {"Vzz_1e21_V_per_m2": 3.11, "asymmetry": 0.21, "isotope": "2H", "quadrupole_coupling_size_MHz": 0.215, "highest_NQR_line_MHz": 0.173}, "H5": {"Vzz_1e21_V_per_m2": 2.69, "asymmetry": 0.06, "isotope": "2H", "quadrupole_coupling_size_MHz": 0.186, "highest_NQR_line_MHz": 0.142}, "H6": {"Vzz_1e21_V_per_m2": 2.67, "asymmetry": 0.03, "isotope": "2H", "quadrupole_coupling_size_MHz": 0.184, "highest_NQR_line_MHz": 0.139}, "H7": {"Vzz_1e21_V_per_m2": 2.73, "asymmetry": 0.06, "isotope": "2H", "quadrupole_coupling_size_MHz": 0.189, "highest_NQR_line_MHz": 0.145}, "H8": {"Vzz_1e21_V_per_m2": 2.74, "asymmetry": 0.06, "isotope": "2H", "quadrupole_coupling_size_MHz": 0.19, "highest_NQR_line_MHz": 0.145}, "H9": {"Vzz_1e21_V_per_m2": 2.76, "asymmetry": 0.21, "isotope": "2H", "quadrupole_coupling_size_MHz": 0.191, "highest_NQR_line_MHz": 0.153}, "H10": {"Vzz_1e21_V_per_m2": 2.69, "asymmetry": 0.03, "isotope": "2H", "quadrupole_coupling_size_MHz": 0.186, "highest_NQR_line_MHz": 0.141}, "H11": {"Vzz_1e21_V_per_m2": 2.63, "asymmetry": 0.04, "isotope": "2H", "quadrupole_coupling_size_MHz": 0.182, "highest_NQR_line_MHz": 0.138}, "H12": {"Vzz_1e21_V_per_m2": 2.86, "asymmetry": 0.03, "isotope": "2H", "quadrupole_coupling_size_MHz": 0.198, "highest_NQR_line_MHz": 0.15}, "H13": {"Vzz_1e21_V_per_m2": 2.87, "asymmetry": 0.05, "isotope": "2H", "quadrupole_coupling_size_MHz": 0.199, "highest_NQR_line_MHz": 0.152}, "H14": {"Vzz_1e21_V_per_m2": 2.79, "asymmetry": 0.07, "isotope": "2H", "quadrupole_coupling_size_MHz": 0.193, "highest_NQR_line_MHz": 0.148}, "H15": {"Vzz_1e21_V_per_m2": 2.85, "asymmetry": 0.07, "isotope": "2H", "quadrupole_coupling_size_MHz": 0.197, "highest_NQR_line_MHz": 0.151}, "N1": {"Vzz_1e21_V_per_m2": -8.35, "asymmetry": 0.35, "Vzz_axis": "at 87° to the line to its nearest atom, an H", "isotope": "14N", "quadrupole_coupling_size_MHz": 4.13, "highest_NQR_line_MHz": 3.46}, "N2": {"Vzz_1e21_V_per_m2": -8.38, "asymmetry": 0.41, "Vzz_axis": "at 89° to the line to its nearest atom, an H", "isotope": "14N", "quadrupole_coupling_size_MHz": 4.14, "highest_NQR_line_MHz": 3.53}, "N3": {"Vzz_1e21_V_per_m2": 7.68, "asymmetry": 0.1, "Vzz_axis": "at 26° to its shortest bond (to C)", "isotope": "14N", "quadrupole_coupling_size_MHz": 3.79, "highest_NQR_line_MHz": 2.94}, "N4": {"Vzz_1e21_V_per_m2": -8.73, "asymmetry": 0.23, "Vzz_axis": "at 58° to its shortest bond (to C)", "isotope": "14N", "quadrupole_coupling_size_MHz": 4.32, "highest_NQR_line_MHz": 3.48}, "N5": {"Vzz_1e21_V_per_m2": -3.81, "asymmetry": 0.49, "Vzz_axis": "towards a neighbouring C", "isotope": "14N", "quadrupole_coupling_size_MHz": 1.88, "highest_NQR_line_MHz": 1.64}, "S": {"Vzz_1e21_V_per_m2": -26.3, "asymmetry": 0.63, "isotope": "33S", "quadrupole_coupling_size_MHz": 44.1, "highest_NQR_line_MHz": 23.5}}}, "ground_state": {"method": "r²SCAN+rVV10", "program": "dft", "energy_above_hull_meV_per_atom": 181, "magnetic_order": "none"}, "notes_on_the_results": {"notes": ["By Löwdin's projections, N1's p orbital along the axis of Vzz holds 1.63 electrons, and the two across it 1.23 each on average; N2's p orbital along the axis of Vzz holds 1.63 electrons, and the two across it 1.23 each on average; N4's p orbital along the axis of Vzz holds 1.59 electrons, and the two across it 1.16 each on average. These counts move charge from anions to cations, so they compare only between sites with like neighbours, and to about 0.03 electron. In our tests such counts followed large changes of a gradient, but not always those of about 10%.", "The remaining notes are on the crystal's structure and ground state.", "Its volume ends 7% smaller than in the measured structure from which it began. The calculation leaves out thermal and zero-point expansion."]}, "run_times": {"this_property": ["r²SCAN+rVV10 single point with electric field gradients (64 atoms, 80 k-points): 24 s on 16 vCPUs (AMD EPYC).", "r²SCAN+rVV10 single point (64 atoms, 80 k-points): 30 s on 16 vCPUs (AMD EPYC).", "Together these used 14 vCPU-minutes."]}}